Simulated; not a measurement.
{"formula": "Na2CuHgBr6", "space_group": "P1", "property": "relaxed structure and formation energy", "method": {"name": "r²SCAN+rVV10", "program": "dft"}, "notes": ["A learned potential took the relaxation's first steps, and DFT finished it. No distortion of lower symmetry was looked for, except any that an order of spins or orbitals brings, so the crystal may be unstable against one.", "The values with spin–orbit coupling rest on a further run, with no atom moved and the spins started along c. All the others leave it out.", "The hull is built from a list of measured and predicted phases of these elements, in the same method. Most of those were relaxed by a learned potential and then loosely by DFT, which in a few left the potential's cell as it was.", "In our tests the cohesive energies of 22 transition metals missed by 0.4 eV per atom on average, and a compound carries its elements' errors in proportion.", "A label such as Na1 counts that element's sites, in the structure's order.", "The formation energy is relative to bcc Na, fcc Cu, solid Hg and solid Br₂.", "Our list of phases has no other structure of this formula, so none was compared.", "r²SCAN binds monovalent Cu in halides too weakly against divalent Cu and the metal, by 0.3 to 0.5 eV for each Cu atom in our tests against measurement. So it makes the real CuCl, CuBr and CuI unstable, and halides with less Cu too stable.", "Its gap is called direct or indirect in the zone of the magnetic cell, which is twice as large as the crystal's primitive cell and folds its bands.", "Without a U, the gap in r²SCAN+rVV10 of a compound with moments on an open d shell can be several times too narrow.", "r²SCAN+rVV10 can choose the wrong magnetic order, or give one to a crystal that really has none."], "values": {"formation_energy_eV_per_atom": -0.957, "energy_above_hull_meV_per_atom": 53, "cohesive_energy_eV_per_atom": 2.56, "band_gap_eV": 0.87, "gap_is_direct": false, "least_direct_gap_eV": 0.92, "density_g_per_cm3": 4.69, "volume_Å3_per_atom": 27.97, "magnetic_order": "antiferromagnetic", "kind_of_order_is_decided_in_this_method": true, "net_moment_μB_per_formula_unit": 0.0, "formation_energy_with_spin_orbit_eV_per_atom": -0.953, "band_gap_with_spin_orbit_eV": 0.84, "dimensions_of_bonding": 3, "is_polar": true, "nearest_neighbours_Å": {"Cu–Br": 2.43, "Hg–Br": 2.52, "Na–Br": 2.85}, "neighbours": {"Na1": "6 Br at 2.85 to 3.07 Å [NaBr₆ octahedron, angles 74 to 104°]", "Na2": "6 Br at 2.87 to 3.12 Å [NaBr₆ octahedron, angles 70 to 110°]", "Cu": "6 Br (4 at 2.43 to 2.46 and 2 at 2.99 to 3.17 Å) [CuBr₆ octahedron, uneven bonds, angles 85 to 95°]", "Hg": "6 Br (2 at 2.52 to 2.54 and 4 at 2.99 to 3.21 Å, the nearest two 172° apart)", "Br1, Br3, Br4 and Br6": "1 Cu at 2.43 to 2.46 Å, 2 Na at 2.85 to 3.07 Å and 1 Hg at 2.99 to 3.21 Å", "Br2 and Br5": "1 Hg at 2.52 to 2.54 Å, 2 Na at 2.89 to 3.12 Å and 1 Cu at 2.99 to 3.17 Å"}, "shortest_distances_of_other_pairs_Å": {"Na–Cu": 3.68, "Na–Hg": 3.69}, "lowest_mixture_of_other_formulas": [{"formula": "NaBr", "space_group": "Fm-3m", "share_of_atoms": 0.4, "formation_energy_eV_per_atom": -1.8, "structure_is_from": "the Materials Project"}, {"formula": "CuBr2", "space_group": "C2/m", "share_of_atoms": 0.3, "formation_energy_eV_per_atom": -0.422, "structure_is_from": "the Materials Project"}, {"formula": "HgBr2", "space_group": "Cmc2_1", "share_of_atoms": 0.3, "formation_energy_eV_per_atom": -0.542, "structure_is_from": "the Materials Project"}], "energy_above_that_mixture_meV_per_atom": 53}, "structure": {"cell": {"a": 6.851, "b": 7.101, "c": 7.305, "alpha": 66.93, "beta": 64.43, "gamma": 64.41}, "sites": [["Na", "1a", 0, 0, 0], ["Na", "1a", 0.4588, 0.5257, 0.5268], ["Cu", "1a", 0.6729, 0.6808, 0.9497], ["Hg", "1a", 0.183, 0.1996, 0.4241], ["Br", "1a", 0.3134, 0.6013, 0.1694], ["Br", "1a", 0.4079, 0.0943, 0.6681], ["Br", "1a", 0.5853, 0.8982, 0.1839], ["Br", "1a", 0.7625, 0.4364, 0.7465], ["Br", "1a", 0.915, 0.2959, 0.227], ["Br", "1a", 1.0081, 0.7929, 0.7196]], "relaxed_in": "r²SCAN+rVV10", "before_relaxation": {"source": "a calculated one from the Alexandria database", "space_group": "P1", "cell": {"a": 7.019, "b": 7.316, "c": 7.498, "alpha": 68.96, "beta": 64.52, "gamma": 65.87}, "sites": [["Na", "1a", 0, 0, 0], ["Na", "1a", 0.446, 0.5485, 0.5322], ["Cu", "1a", 0.6676, 0.6849, 0.958], ["Hg", "1a", 0.17, 0.2222, 0.4204], ["Br", "1a", 0.3099, 0.6165, 0.1701], ["Br", "1a", 0.3882, 0.1232, 0.6546], ["Br", "1a", 0.5862, 0.8964, 0.1905], ["Br", "1a", 0.7488, 0.4423, 0.7598], ["Br", "1a", 0.9142, 0.3013, 0.2297], ["Br", "1a", 0.9891, 0.8028, 0.7244]]}}, "notes_on_the_results": {"notes": ["Through its 6 Br, Na1 shares a face with 1 Hg, edges with 3 Cu, and corners with 6 Na (Na–Br–Na 114 to 131°) and 3 Hg. Through its 6 Br, Na2 shares a face with 1 Cu, edges with 3 Hg, and corners with 6 Na (Na–Br–Na 114 to 131°) and 3 Cu. Through its 6 Br, Cu shares a face with 1 Na, edges with 3 Na, and corners with 3 Na and 6 Hg. Through its 6 Br, Hg shares a face with 1 Na, edges with 3 Na, and corners with 3 Na and 6 Cu."], "on_the_method": {"known_error": "On compounds with a large volume per atom in our tests, it missed measured formation enthalpies by 0.06 eV per atom and volumes by 1.7% on average. Its competing phases and elements may have used any of our builds. Put on one zero, their energies agreed within 0.13 meV per atom in nine of ten, but about one magnetic run in fifty ended in another state."}}, "run_times": {"relaxation_and_ground_state": ["The learned potential PET-MAD, first guess at the structure, which DFT may not use (10 atoms): 14 s on 4 vCPUs (AMD EPYC).", "r²SCAN+rVV10 single point, 15 runs (spin-polarised): from 12 s (10 atoms, 48 k-points, light settings) to 48 s (20 atoms, 72 k-points) on 16 vCPUs (Intel Xeon), summing to 5.3 min.", "r²SCAN+rVV10 single point (10 atoms, 48 k-points, light settings): 16 s on 4 vCPUs (Intel Xeon).", "r²SCAN+rVV10 relaxation (10 atoms, 80 k-points, spin-polarised, 6 steps): 52 s on 16 vCPUs (Intel Xeon).", "r²SCAN+rVV10 single point with band energies, 4 runs (20 atoms, spin-polarised): from 28 s (24 k-points, bands at 14 k-points) to 1.8 min (72 k-points, bands at 38 k-points) on 16 vCPUs (Intel Xeon), summing to 4.8 min.", "r²SCAN+rVV10+SOC single point with band energies (20 atoms, 24 k-points, bands at 14 k-points): 57 s on 16 vCPUs (Intel Xeon).", "Together these used 3.2 vCPU-hours."]}}